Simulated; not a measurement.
{"formula": "BiTa7O19", "space_group": "P-6c2", "property": "point defect", "of": {"defect": "interstitial Bi"}, "method": {"name": "HSE06 supercell at one k-point, with the atoms held where r²SCAN left them after a search in PBEsol, and corrected for its size", "program": "VASP 6.6.1, with our DFT code for the band gap and the permittivities, and pydefect 0.10.1 for the correction"}, "notes": ["Charges from +3 to −1 were calculated, in a supercell of 162 atoms whose images lie 10.8 Å apart. There, at one mean-value k-point, away from Γ, VASP relaxed 19 defect structures with PBEsol, and then, with r²SCAN, the best at each charge that the defect held. A relaxation stops, often at its first step in the second functional, once it is predicted to gain under 4 meV more in the first or 8 meV in the second, and that gain is counted. One that runs out of steps may have up to 50 meV left. The size correction (after Kumagai and Oba) uses a static permittivity of 40 to 75 by axis.", "The search stops at a charge of +3, though the defect has more electrons to lose. So a level may be missing where the Fermi level is low.", "Each charge's spin was chosen at a k-point that splits degenerate levels, and in PBEsol unless another came close there, so a higher one may be the true one. Only its likeliest places were calculated, so a lower one may have been missed. Only the nearest neighbours are listed, so longer bonds may be left out.", "The remaining notes are on the crystal's structure and ground state.", "With spin–orbit coupling a gap in r²SCAN is usually too narrow, so it needn't be nearer the real one than the gap without."], "caution": "Some of these results are doubtful; see the notes after them.", "values": {"host_band_gap_eV": 4.42, "stable_charges": [3, 1, 0, -1], "further_charges_may_be_stable": true, "transition_levels": [{"charges": "+3/+1", "above_valence_band_eV": 3.4, "below_conduction_band_eV": 1.02}, {"charges": "+1/0", "above_valence_band_eV": 3.64, "below_conduction_band_eV": 0.77}, {"charges": "0/-1", "above_valence_band_eV": 3.78, "below_conduction_band_eV": 0.63}]}, "structure": {"cell": {"a": 6.226, "c": 20.055}, "sites": [["Bi", "2a", 0, 0, 0], ["Ta", "2c", "1/3", "2/3", 0], ["Ta", "12l", 0.0266, 0.3341, 0.1564], ["O", "4g", 0, 0, 0.134], ["O", "4h", "1/3", "2/3", 0.1669], ["O", "6k", 0.0437, 0.2922, 0.25], ["O", "12l", 0.0991, 0.3832, 0.0571], ["O", "12l", 0.4209, 0.0875, 0.6537]], "relaxed_in": "r²SCAN", "starting_structure": "a measured one from the Crystallography Open Database"}, "ground_state": {"method": "r²SCAN", "program": "our DFT code", "energy_above_hull_meV_per_atom": 0, "magnetic_order": "none"}, "notes_on_the_results": {"notes": ["VASP then ran HSE06 on five of the defect's structures and on the perfect cell, with the atoms held. Those are the states that were stable in r²SCAN or might become so, and the hybrid hasn't tested any other charge. The valence-band top is the perfect cell's highest level, moved by r²SCAN's step from its k-point to the true top, and the gap of 4.4 eV is HSE06's by our DFT code. These values leave out spin–orbit coupling, which narrows the ground state's gap by 0.31 eV.", "As the Fermi level rises through the gap, the defect's charge goes from +3 to +1, then 0, then −1. (+3/+1) lies 3.40 eV above the valence-band top and 1.02 eV below the conduction-band bottom. It takes more than one electron at once (negative U), and there the charge +2 lies 0.20 eV higher. (+1/0) lies 3.64 eV above the valence-band top and 0.77 eV below the conduction-band bottom. (0/−1) lies 3.78 eV above the valence-band top and 0.63 eV below the conduction-band bottom.", "Counting from the valence-band top, the study from r²SCAN's energies, in the same gap, has (+3/+1) at 3.37 eV; (+1/0) at 3.58 eV; (0/−1) at 3.85 eV.", "At a charge of +3, it has 6 O at 2.37 to 2.42 Å. At a charge of +1, it has 3 O at 2.28 to 2.75 Å. At a charge of 0, with one unpaired electron and 77% of the atoms' spin on one Bi, it has 6 O at 2.55 to 3.08 Å and 1 Bi at 2.96 Å. At a charge of −1, it has 1 O at 2.32 Å.", "At a charge of −1, HSE06 leaves a force of 0.7 eV/Å, net of any in the perfect cell, on an atom, so that state might gain up to some tenths of an eV by relaxing.", "The charge 0 is stable by only 0.07 eV, which is within this method's error, so it may not be stable at all. In such a compound of Bi and Ta, HSE06's gap may be too wide as well as too narrow, and the levels' depths err with it.", "The remaining notes are on the crystal's structure and ground state.", "The ground state's band edges weren't searched for again with spin–orbit coupling, so its gap with that may be too wide.", "Without spin–orbit coupling, a wide gap in r²SCAN of an oxide of Bi is typically within about 10% of the measured edge of absorption."], "on_the_method": {"known_error": "This sort of defect wasn't checked systematically, but donors' levels deeper than 0.1 eV were 0.3 eV from measured ones on average, and anion vacancies' 0.5 eV."}}, "run_times": {"this_property": ["Our DFT code, r²SCAN single point (54 atoms, 32 k-points): 49 s on 4 vCPUs (AMD EPYC).", "Our DFT code, HSE06 single point with band energies (54 atoms, 9 k-points, bands at 1 k-point): 3.2 min on 16 vCPUs (AMD EPYC).", "Our DFT code, r²SCAN single point with band energies (54 atoms, 50 k-points, bands at 4 k-points): 45 s on 4 vCPUs (Intel Xeon 6975P-C).", "Our DFT code, r²SCAN DFPT Γ-point phonons, permittivity and Born charges with their ground state (54 atoms, 32 k-points, further k-points of its own for the field's response): 8.1 min on 16 vCPUs (AMD EPYC).", "pydefect, finite-size charge corrections, 26 runs: 2 to 5 s each on 4 vCPUs, summing to 80 s.", "Its runs, timed or not, include those on the perfect crystal, and the semilocal search for the defect's structures."]}}